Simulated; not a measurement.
{"formula": "SrCaPd", "space_group": "P2_1/c", "property": "orbital make-up of the electronic states", "method": {"name": "r²SCAN, with Löwdin's projections of the states", "program": "our DFT code", "known_error": "In our tests on 61 crystals, our DFT code and VASP agreed within 0.05 eV on a centre and 1 point on a share nine times in ten, but another choice of orbitals often changes a share by 10 to 60% of itself, and typically moves a centre by 0.1 eV, or by 0.3 for an early metal's d and 0.7 for a metal's p."}, "notes": ["Our DFT code projects the states on free atoms' orbitals, made orthogonal by Löwdin's method, and our own script averages over energy, so counts and shares are approximate.", "A shell's centre is the mean energy of the middle 80% of its filled states, over all its element's atoms, and its marks are the means around their 10% and 90% points. Its count includes its share of the bonds, so a formally empty shell has one too.", "Energies are from the Fermi level, and states are counted down to −12 eV. A shell may have gaps between its marks, so its centre is a mean and needn't be a level. Weight in a distant band can pull a mark far out, and the centre too.", "Densities of states are of both spins, and are converged to about 5%, except beside narrow peaks and in dips. Those at the Fermi level are averaged over about 0.1 eV, so beside a steep edge they take in its tail.", "The rest of the states lies in shells that aren't named, such as most elements' outer s, or in no orbital, as between the atoms. Most metals' empty p shells aren't projected on, so their neighbours' counts and shares take in part of that weight.", "The empty d shells of Sr and Ca are projected on for the shares, and not for the counts.", "The d shells of Sr and Ca are wide enough to take in part of the neighbours' states, so their weight at the Fermi level can be too high."], "caution": "The crystal's structure or ground state is in some doubt; see the notes after the results.", "structure": {"cell": {"a": 7.544, "b": 6.649, "c": 8.019, "beta": 108.66}, "sites": [["Sr", "4e", 0.1228, 0.1445, 0.3492], ["Ca", "4e", 0.419, 0.6623, 0.31], ["Pd", "4e", 0.1835, 0.5765, 0.5284]], "relaxed_in": "r²SCAN", "starting_structure": "a calculated one from the Alexandria database"}, "values": {"filled_shells": {"Pd 4d": {"electrons_per_atom": 9.7, "centre_eV": -2.83, "lower_mark_eV": -3.4, "upper_mark_eV": -2.3}}, "states_at_the_fermi_level_per_eV_per_atom": 0.48, "mean_states_per_eV_per_atom_in_ranges_from_the_fermi_level": {"−1.5 to 0 eV": 0.44, "−0.3 to 0 eV": 0.41, "0 to 0.3 eV": 0.59, "0 to 1.5 eV": 0.91}, "shares_at_the_fermi_level_percent": {"Sr 4d": 30, "Ca 3d": 27, "Pd 4d": 6, "the rest": 37}, "states_at_the_fermi_level_per_eV_per_atom_of_its_element": {"Sr 4d": 0.43, "Ca 3d": 0.39, "Pd 4d": 0.083}}, "ground_state": {"method": "r²SCAN", "program": "our DFT code", "energy_above_hull_meV_per_atom": 25, "magnetic_order": "none"}, "notes_on_the_results": {"notes": ["Within 1.5 eV of the Fermi level the density of states, per eV and atom and averaged over about 0.1 eV, is highest (1.22) at the upper end of that range. Within 1.5 eV of the Fermi level it is lowest (0.30) at −1.40 eV.", "The remaining notes are on the crystal's structure and ground state.", "Learned potentials relaxed some other structures of this formula and put them higher, and DFT didn't calculate them, so one may still be lower."]}, "run_times": {"this_property": ["Our DFT code, r²SCAN single point with density of states, 2 runs (12 atoms, 150 k-points, 810-point k-mesh for the density of states): 65 to 69 s each on 16 vCPUs (AMD EPYC).", "Of these, the runs added for the analysis of the shells (methods run: r²SCAN) used 18 vCPU-minutes.", "Of these, the runs added for the analysis of the Fermi level (methods run: r²SCAN) used 17 vCPU-minutes.", "A calculation may also rest on runs that weren't added for it."]}}